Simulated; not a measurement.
{"formula": "C8H14O2N2", "space_group": "P-1", "property": "relaxed structure and formation energy", "method": {"name": "r²SCAN+rVV10", "program": "dft", "known_error": "On molecular and organic crystals with hydrogen in our tests, none with a Hubbard U, it put 14 formation energies 0.1 eV per atom below their measured enthalpies, and made volumes 5% too small, on average. Its competing phases and elements may have used any of our builds. Put on one zero, their energies agreed within 0.13 meV per atom in nine of ten, but about one magnetic run in fifty ended in another state."}, "notes": ["The hull is built from a list of measured and predicted phases of these elements, in the same method. Most of those were relaxed by a learned potential and then loosely by DFT, which in a few left the potential's cell as it was.", "The formation energy leaves out zero-point energy, which matters with so much hydrogen, and in our tests those of compounds rich in N–H bonds lay 0.06 to 0.19 eV per atom below their measured enthalpies.", "The cohesive energy is relative to free atoms, and not to free molecules.", "An organic compound can lie far above the hull and still keep, since its bonds change only over high barriers.", "A label such as C1 counts that element's sites, in the structure's order.", "The formation energy is relative to graphite, H₂ molecules, O₂ molecules and N₂ molecules.", "In a crystal of molecules, the gap in r²SCAN+rVV10 was typically 35 to 45% narrower than by G₀W₀ in our tests."], "structure": {"cell": {"a": 5.427, "b": 5.657, "c": 7.88, "alpha": 93.69, "beta": 107.52, "gamma": 113.83}, "sites": [["C", "2i", 0.0298, 0.161, 0.2556], ["C", "2i", 0.0791, 0.6478, 0.6873], ["C", "2i", 0.1721, 0.6252, 0.3937], ["C", "2i", 0.3028, 0.6286, 0.8521], ["H", "2i", 0.1111, 0.2184, 0.1466], ["H", "2i", 0.1476, 1.0385, 0.7931], ["H", "2i", 0.2015, 0.1592, 0.3706], ["H", "2i", 0.213, 0.5668, 0.9571], ["H", "2i", 0.3797, 0.4912, 0.8112], ["H", "2i", 0.3878, 0.9369, 0.6059], ["H", "2i", 0.4872, 0.8235, 0.9088], ["O", "2i", 0.3232, 0.7288, 0.303], ["N", "2i", 0.2181, 0.7494, 0.5575]], "relaxed_in": "r²SCAN+rVV10", "before_relaxation": {"source": "a measured one from the Crystallography Open Database", "space_group": "P-1", "cell": {"a": 5.653, "b": 5.876, "c": 8.049, "alpha": 92.91, "beta": 106.97, "gamma": 116.02}, "sites": [["C", "2i", 0.0201, 0.1771, 0.2601], ["C", "2i", 0.0806, 0.6396, 0.6844], ["C", "2i", 0.1706, 0.6296, 0.3961], ["C", "2i", 0.2897, 0.6193, 0.8452], ["H", "2i", 0.0955, 0.2326, 0.1682], ["H", "2i", 0.135, 0.9951, 0.7835], ["H", "2i", 0.1633, 0.1783, 0.3606], ["H", "2i", 0.2028, 0.56, 0.9317], ["H", "2i", 0.3461, 0.4988, 0.8084], ["H", "2i", 0.3572, 0.8976, 0.596], ["H", "2i", 0.4518, 0.7863, 0.8965], ["O", "2i", 0.3151, 0.7363, 0.307], ["N", "2i", 0.2212, 0.7417, 0.559]]}}, "values": {"formation_energy_eV_per_atom": -0.32, "energy_above_hull_meV_per_atom": 93, "cohesive_energy_eV_per_atom": 4.54, "band_gap_eV": 4.96, "gap_is_direct": false, "least_direct_gap_eV": 5.12, "density_g_per_cm3": 1.37, "volume_Å3_per_atom": 7.93, "magnetic_order": "none", "dimensions_of_bonding": 0, "is_polar": false, "nearest_neighbours_Å": {"H–N": 1.03, "C–H": 1.09, "C–O": 1.24, "C–N": 1.33}, "neighbours": {"C1 and C4": "3 H at 1.09 Å and 1 C at 1.53 Å", "C2": "1 N at 1.46 Å and 3 C (1 at 1.52 and 2 at 1.53 Å)", "C3": "1 O at 1.24 Å, 1 N at 1.33 Å (O–C–N 122°) and 1 C at 1.52 Å", "H1, H2, H3, H4, H5 and H7": "1 C at 1.09 Å", "H6": "1 N at 1.03 Å, facing 1 O at 1.82 Å (N–H···O 177°)", "O": "1 C at 1.24 Å", "N": "1 H at 1.03 Å and 2 C at 1.33 and 1.46 Å (C–N–C 129°)"}, "lowest_mixture_of_other_formulas": [{"formula": "NH3·H2O", "space_group": "Pbca", "share_of_atoms": 0.538, "formation_energy_eV_per_atom": -0.675}, {"formula": "C", "share_of_atoms": 0.269}, {"formula": "CH4", "space_group": "I-43m", "share_of_atoms": 0.192, "formation_energy_eV_per_atom": -0.258, "structure_is_from": "the Materials Project"}], "energy_above_that_mixture_meV_per_atom": 93}, "measured": ["Measured at an unlisted temperature: a = 5.653 Å, b = 5.876 Å, c = 8.049 Å, α = 92.91°, β = 106.97° and γ = 116.02° (Gordon-Wylie et al., Crystal Growth & Design, 2004; COD 4505427). The relaxed volume is 8.3% smaller. In the measured cell, the relaxed fractional coordinates put every atom but H within 0.14 Å of its measured place, and every H within 0.28 Å. A measured place of H is often rough, above all where it was found with X-rays, which hardly see H and put it too near the atom that it is bonded to.", "Measured: volume 8.64 Å³/atom (296 K, diffraction)."], "notes_on_the_results": {"notes": ["DFT reaches this structure both by itself and after a learned potential has taken the relaxation's first steps. No distortion of lower symmetry was looked for, except any that an order of spins or orbitals brings, so the crystal may be unstable against one.", "Its volume ends 8% smaller than in the measured structure from which it began. The calculation leaves out thermal and zero-point expansion.", "The strongest bonds, judged by their lengths, form separate C₈H₁₄O₂N₂ groups, and the shortest contact between those is H–O at 1.82 Å. Between atoms other than H it is O–N at 2.85 Å.", "Another structure of this formula, in space group Pbca, made of separate C₄H₇ON molecules, lies 39 meV per atom above the crystal.", "No moments survive from a start with parallel spins.", "The band gap is indirect, from the zone-boundary point k = (0.5, 0, 0) to Γ. The least direct gap lies at a point near k = (0.48, 0.08, −0.14). Here k is in the reciprocal axes of the conventional cell."]}, "run_times": {"relaxation_and_ground_state": ["The learned potential PET-MAD, first guess at the structure, which DFT may not use (26 atoms): 15 s on 4 vCPUs (Intel Xeon).", "r²SCAN+rVV10 single point, 2 runs (26 atoms, 48 k-points, spin-polarised): 4 to 9 s each on 16 vCPUs.", "r²SCAN+rVV10 relaxation, 4 runs (26 atoms): from 7 s (48 k-points, 12 steps) to 23 s (40 k-points, 6 steps) on 16 vCPUs, summing to 56 s.", "r²SCAN+rVV10 single point with band energies, 4 runs (26 atoms, 60 k-points): from 4 s (bands at 30 k-points) to 9 s (bands at 15 k-points) on 16 vCPUs (Intel Xeon), summing to 28 s.", "Together these used 27 vCPU-minutes."]}}